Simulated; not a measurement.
{"formula": "CdOsBr6", "space_group": "C2/m", "property": "effective masses", "method": {"name": "r²SCAN+rVV10 without spin–orbit coupling or phonons, as the bare bands' conductivity masses, averaged over each edge's carriers at 300 K", "program": "The DFT code and BoltzTraP2 26.3.1"}, "notes": ["A carrier's mass is the harmonic mean over directions.", "The distance to the next band is the least at one k-point, among the states within 0.1 eV of the edge.", "The masses are averaged over magnetic domains.", "Spin–orbit coupling on its heavy atoms can change the masses markedly.", "The moments are held in their order, which a real crystal may have lost at 300 K. Another order, even of nearly the same energy, can halve or double a heavy mass.", "The remaining notes are on the crystal's structure and ground state.", "Without a U, the gap in r²SCAN+rVV10 of a compound with moments on an open d shell can be several times too narrow.", "With spin–orbit coupling a gap in r²SCAN+rVV10 is usually too narrow, so it needn't be nearer the real one than the gap without.", "The magnetic orders were compared without spin–orbit coupling, which is strong on Os, and can change which is lowest.", "r²SCAN+rVV10 can choose the wrong magnetic order, or give one to a crystal that really has none."], "caution": "Some of these results are doubtful; see the notes after them.", "structure": {"cell": {"a": 6.686, "b": 11.091, "c": 6.605, "beta": 109.97}, "sites": [["Cd", "2a", 0, 0, 0], ["Os", "2d", 0, 0.5, 0.5], ["Br", "4i", 0.2722, 0, 0.7202], ["Br", "8j", 0.2291, 0.3409, 0.7379]], "relaxed_in": "r²SCAN+rVV10", "starting_structure": "a calculated one from the Alexandria database"}, "values": {"electron_mass_mₑ": 5.6, "electron_masses_by_direction_mₑ": {"along [101]": 3.0, "along [10−1]": 7.2, "along b": 15}, "electron_mass_within_layers_mₑ": 4.3, "electron_density_of_states_mass_mₑ": 7.7, "effective_density_of_conduction_states_at_300_K_per_cm3": 5.4e+20, "distance_to_the_next_conduction_band_of_its_spin_eV": 0.0, "hole_mass_mₑ": 1.8, "hole_masses_by_direction_mₑ": {"along [101]": 0.64, "along b": 21, "along [10−1]": 40}, "hole_mass_within_layers_mₑ": 1.3, "hole_density_of_states_mass_mₑ": 6.3, "effective_density_of_valence_states_at_300_K_per_cm3": 3.9e+20, "distance_to_the_next_valence_band_of_its_spin_eV": 0.34}, "ground_state": {"method": "r²SCAN+rVV10", "program": "dft", "energy_above_hull_meV_per_atom": 47, "magnetic_order": "antiferromagnetic"}, "notes_on_the_results": {"notes": ["The gap of these bands, 0.73 eV, is well under HSE06's, 1.74, so their edges may be other states than the real ones, or have other shapes.", "The magnetic cell is twice as large as the crystal's primitive cell. That folds the bands, so the next band can be the same one, brought from another wavevector.", "The remaining notes are on the crystal's structure and ground state.", "By the formula's charges, its Os has four 5d electrons, and in an octahedron spin–orbit coupling usually leaves such an ion with no moment (J = 0). So the real crystal may well have no moments on Os, and no order of them. In our tests K₂OsBr₆ and Ba₂YIrO₆ kept their moments even with the coupling, though both are really non-magnetic (Warzanowski et al., doi:10.1103/PhysRevB.108.125120, 2023; and Hammerath et al., arXiv:1707.06027, 2017)."], "on_the_method": {"known_error": "We have no test on magnets or on bands as narrow as its electrons', whose masses depend strongly on the functional, and whose real carriers often hop as small polarons."}}, "run_times": {"this_property": ["r²SCAN+rVV10 single point with band energies, 6 runs (16 atoms, 96 k-points, spin-polarised): from 13 s (bands at 62 k-points) to 85 s (bands at 320 k-points) on 16 vCPUs, summing to 5.5 min.", "BoltzTraP2, band interpolation and Boltzmann transport (16 atoms, 10 bands, 571 irreducible k-points): 7 s on 4 vCPUs (Intel Xeon).", "Together these used 89 vCPU-minutes."]}}